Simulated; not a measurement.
{"series": "Capture at the levels of S_N–v_Ga in wurtzite GaN", "what_changes": "the charge", "about": "These values are gathered from the members' own records, and the series may have further members that aren't given here. A pair of members is compared in the methods that have both. The methods disagree on it if two put it in opposite orders, each by more than any stated margin, and it's otherwise too close to tell if one is within that margin. Signs are counted likewise. A percentage is null where the mean size is within the margin. Agreement between methods doesn't show that they're right.", "quantities": [{"quantity": "the level above the valence band, in eV", "methods_and_checks": ["DFT, in supercells of 120 to 224 sites, with the screened hybrid HSE06, r²SCAN with 1/ε∞ of exact exchange (DD-r²SCAN), the middle-range hybrid HISS and plain r²SCAN. Each has its own band edges and its own curves, along the line between the two charges' minima. A small v is a vacancy. HSE06's levels passed their lab check, missing 55 measured ones, mostly in Si, Ge and GaN, by 0.13 eV on average (10% of the gap), while HISS's and r²SCAN's failed it. HSE06's differences within a host missed by 0.14 eV, nearly their own mean size, its only three in oxides were about 0.4 eV too shallow, and no gate oxide or silicon nitride was checked."], "members": [{"member": "(+1/0)", "note": "Its own record has further notes.", "HSE06": 1.16, "DD-r²SCAN": 1.46, "HISS": 1.61, "r²SCAN": 0.64}, {"member": "(0/-1)", "HSE06": 1.51, "DD-r²SCAN": 1.82, "HISS": 1.95, "r²SCAN": 1.02}, {"member": "(-1/-2)", "HSE06": 1.88, "DD-r²SCAN": 2.19, "HISS": 2.34, "r²SCAN": 1.39}], "agreement": {"margin": 0.03, "all methods": {"on_each_member's_sign": {"agree": 3, "disagree": 0}, "on_each_pair's_order": {"agree": 3, "disagree": 0}}, "DD-r²SCAN against HSE06": {"on_each_member's_sign": {"agree": 3, "disagree": 0}, "on_each_pair's_order": {"agree": 3, "disagree": 0}, "mean_difference": 0.307, "mean_absolute_difference_as_percent_of_the_mean_size": 20.2}, "HISS against HSE06": {"on_each_member's_sign": {"agree": 3, "disagree": 0}, "on_each_pair's_order": {"agree": 3, "disagree": 0}, "mean_difference": 0.45, "mean_absolute_difference_as_percent_of_the_mean_size": 29.7, "mean_absolute_difference_in_changes_between_members_as_percent_of_their_mean_size": 2.8}, "r²SCAN against HSE06": {"on_each_member's_sign": {"agree": 3, "disagree": 0}, "on_each_pair's_order": {"agree": 3, "disagree": 0}, "mean_difference": -0.5, "mean_absolute_difference_as_percent_of_the_mean_size": 33.0, "mean_absolute_difference_in_changes_between_members_as_percent_of_their_mean_size": 4.2}}}, {"quantity": "the mean of the two charges' relaxation energies, in eV", "methods_and_checks": ["DFT, in supercells of 120 to 224 sites, with the screened hybrid HSE06, r²SCAN with 1/ε∞ of exact exchange (DD-r²SCAN), the middle-range hybrid HISS and plain r²SCAN. Each has its own band edges and its own curves, along the line between the two charges' minima. A small v is a vacancy. These missed their lab check: 20 in HSE06, mostly in GaN, were too large by 0.17 eV on average (53% of their mean), as an offset and not a factor, though changes within a host were good to 28%."], "members": [{"member": "(+1/0)", "note": "Its own record has further notes.", "HSE06": 0.59, "DD-r²SCAN": 0.64, "r²SCAN": 0.42}, {"member": "(0/-1)", "HSE06": 0.61, "DD-r²SCAN": 0.64, "r²SCAN": 0.41}, {"member": "(-1/-2)", "HSE06": 0.61, "DD-r²SCAN": 0.64, "r²SCAN": 0.44}]}, {"quantity": "the classical barrier to capturing an electron, in eV, where the level is in the gap and the curves give one under 2.5", "methods_and_checks": ["DFT, in supercells of 120 to 224 sites, with the screened hybrid HSE06, r²SCAN with 1/ε∞ of exact exchange (DD-r²SCAN), the middle-range hybrid HISS and plain r²SCAN. Each has its own band edges and its own curves, along the line between the two charges' minima. A small v is a vacancy. These missed their lab check: half of 16 in HSE06 were 0.12 to 2.3 eV where the measured activation energy is under 0.09, so a high one doesn't show that the real capture is slow."], "members": [{"member": "(+1/0)", "note": "Its own record has further notes. HSE06's, DD-r²SCAN's and HISS's rest on an extended curve."}, {"member": "(0/-1)", "note": "HSE06's, DD-r²SCAN's, HISS's and r²SCAN's rest on an extended curve."}, {"member": "(-1/-2)", "r²SCAN": 0.07}]}, {"quantity": "the classical barrier to capturing a hole, in eV, where the level is in the gap and the curves give one under 2.5", "methods_and_checks": ["DFT, in supercells of 120 to 224 sites, with the screened hybrid HSE06, r²SCAN with 1/ε∞ of exact exchange (DD-r²SCAN), the middle-range hybrid HISS and plain r²SCAN. Each has its own band edges and its own curves, along the line between the two charges' minima. A small v is a vacancy. These missed their lab check: half of 16 in HSE06 were 0.12 to 2.3 eV where the measured activation energy is under 0.09, so a high one doesn't show that the real capture is slow."], "members": [{"member": "(+1/0)", "note": "Its own record has further notes. DD-r²SCAN's and r²SCAN's rest on an extended curve.", "r²SCAN": 0.02}, {"member": "(0/-1)", "note": "HSE06's, DD-r²SCAN's and HISS's rest on an extended curve. In r²SCAN the carrier moves to other atoms on the way to the valence band, and the curves follow it."}, {"member": "(-1/-2)", "note": "HSE06's, DD-r²SCAN's, HISS's and r²SCAN's rest on an extended curve."}]}]}